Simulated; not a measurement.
{"series": "Wet etching of Ga(OH)F(H₂O)–NHGa(OH)₂(H₂O), with 3 further water molecules", "what_changes": "the etchant", "about": "These values are gathered from the members' own records, and the series may have further members that aren't given here. A pair of members is compared in the methods that have both. The methods disagree on it if two put it in opposite orders, each by more than any stated margin, and it's otherwise too close to tell if one is within that margin. Signs are counted likewise. A percentage is null where the mean size is within the margin. Agreement between methods doesn't show that they're right.", "quantities": [{"quantity": "the free-energy barrier at 25 °C, in kJ/mol, as the largest rise from the separate reactants, their complex or an intermediate", "methods_and_checks": ["Each cluster is a free molecule, whose name gives the bond that breaks after a dash, or as atoms 1 and 2 of its SMILES, and one step's rate isn't a film's etch rate. The functionals' values are def2-TZVPD single points by PySCF 2.15.1, in SMD water unless another continuum is named, on B3LYP-D4's structures, which a learned potential proposed, and with B3LYP-D4's vibrations. Any CCSD(T) is Psi4 1.11's DLPNO, with MP2's correction to the basis limit and ωB97M-V's solvation. The separate reactants are the cluster alone, and the etchant with its waters, each at 1 mol/L but for water, which is pure. Every method's barrier is along the path whose top is the lowest found by ωB97M-V, though it may start from a minimum beside that path, and every method's highest free energy is on that same path, which needn't be the lowest by the other methods. These calculations missed their check against measurements. ωB97M-V's barriers are 13 kJ/mol (17%) off on average for molecules in water, and order 49 of 53 clearly different pairs rightly, but its differences are about as far off as the measured ones are large. Against films' etch rates it's 27 kJ/mol (30%) off for Si, Ge and their compounds, and 44 (54%) too low for metals' oxides. It orders only 24 of 35 clear pairs of films rightly, and wrongly makes nitride faster than silica in dilute HF, and Ge slower than Si in H₂O₂.", "A metal starts with at most four neighbours here, fewer than it has in many solids, and so may react far more easily than its film. Its levels include its uptake of water, which is taken to be fast, so they aren't like for like with a nonmetal's. It can take up only the case's own few waters, which it shares with any second metal, so it may still have too few.", {"for": ["OH⁻", "H₃O⁺ (hydrolysis)"], "about": "Water's own path also runs in such a bath, so a barrier above water's doesn't mean that this etchant slows the step."}, {"for": ["HF with H₃O⁺", "HCl"], "about": "The etchant's parts start together, and the cost of bringing them together from a dilute bath is left out."}], "members": [{"member": "water", "note": "Hydrolysis. The cluster's form has NH₂(Ga)(Ga) and OH(Ga) in place of the named form's NH(Ga)(Ga) and OH₂(Ga), since none was found that is clearly lower by ωB97M-V.", "ωB97M-V": 53.5, "PBE0-D3(BJ)": 59.1, "r²SCAN-D4": 54.0, "LC-ωPBE-D3(BJ)": 60.8, "ωB97M-V in C-PCM": 44.3}, {"member": "OH⁻", "note": "Hydrolysis. The cluster's form has NH₂(Ga)(Ga) and OH(Ga) in place of the named form's NH(Ga)(Ga) and OH₂(Ga), since none was found that is clearly lower by ωB97M-V.", "ωB97M-V": 54.4, "PBE0-D3(BJ)": 56.3, "r²SCAN-D4": 52.0, "LC-ωPBE-D3(BJ)": 58.2, "ωB97M-V in C-PCM": 43.3}, {"member": "H₃O⁺ (hydrolysis)", "note": "Hydrolysis. The cluster's form has NH₂(Ga)(Ga) and OH(Ga) in place of the named form's NH(Ga)(Ga) and OH₂(Ga), since none was found that is clearly lower by ωB97M-V.", "ωB97M-V": 71.9, "PBE0-D3(BJ)": 61.0, "r²SCAN-D4": 73.3, "LC-ωPBE-D3(BJ)": 67.8, "ωB97M-V in C-PCM": 64.2}, {"member": "HF", "note": "Binding first. The cluster's form has NH₂(Ga)(Ga) and OH(Ga) in place of the named form's NH(Ga)(Ga) and OH₂(Ga), since none was found that is clearly lower by ωB97M-V.", "ωB97M-V": 62.7, "PBE0-D3(BJ)": 61.7, "r²SCAN-D4": 66.1, "LC-ωPBE-D3(BJ)": 65.9, "ωB97M-V in C-PCM": 64.0}, {"member": "F⁻", "note": "Binding first. The cluster's form has NH₂(Ga)(Ga) and OH(Ga) in place of the named form's NH(Ga)(Ga) and OH₂(Ga), since none was found that is clearly lower by ωB97M-V.", "ωB97M-V": 51.9, "PBE0-D3(BJ)": 54.5, "r²SCAN-D4": 51.5, "LC-ωPBE-D3(BJ)": 56.4, "ωB97M-V in C-PCM": 39.7}, {"member": "HF₂⁻", "note": "Binding first. The cluster's form has NH₂(Ga)(Ga) and OH(Ga) in place of the named form's NH(Ga)(Ga) and OH₂(Ga), since none was found that is clearly lower by ωB97M-V.", "ωB97M-V": 67.4, "r²SCAN-D4": 65.6, "LC-ωPBE-D3(BJ)": 66.8, "ωB97M-V in C-PCM": 65.0}, {"member": "HF with H₃O⁺", "note": "Binding first. Its zero leaves out the coming together of HF and H₃O⁺ from a dilute bath, whose free energy is +21 kJ/mol by ωB97M-V at 1 mol/L, from three waters round each. The cluster's form has NH₂(Ga)(Ga) and OH(Ga) in place of the named form's NH(Ga)(Ga) and OH₂(Ga), since none was found that is clearly lower by ωB97M-V.", "ωB97M-V": 73.1, "PBE0-D3(BJ)": 82.5, "r²SCAN-D4": 73.9, "LC-ωPBE-D3(BJ)": 79.4, "ωB97M-V in C-PCM": 81.1}, {"member": "HCl", "note": "Binding first. Its zero leaves out the coming together of Cl⁻ and H₃O⁺ from a dilute bath, whose free energy is +22 kJ/mol by ωB97M-V at 1 mol/L, from three waters round each. The cluster's form has NH₂(Ga)(Ga) and OH(Ga) in place of the named form's NH(Ga)(Ga) and OH₂(Ga), since none was found that is clearly lower by ωB97M-V.", "ωB97M-V": 55.3, "PBE0-D3(BJ)": 60.3, "r²SCAN-D4": 55.1, "LC-ωPBE-D3(BJ)": 62.0, "ωB97M-V in C-PCM": 46.9}, {"member": "H₂O₂, keeping its O–O bond", "note": "Binding first. The cluster's form has NH₂(Ga)(Ga) and OH(Ga) in place of the named form's NH(Ga)(Ga) and OH₂(Ga), since none was found that is clearly lower by ωB97M-V.", "ωB97M-V": 67.3, "PBE0-D3(BJ)": 75.0, "r²SCAN-D4": 70.0, "LC-ωPBE-D3(BJ)": 77.0, "ωB97M-V in C-PCM": 65.4}]}, {"quantity": "the path's highest free energy above the separate reactants at 25 °C, in kJ/mol", "methods_and_checks": ["Each cluster is a free molecule, whose name gives the bond that breaks after a dash, or as atoms 1 and 2 of its SMILES, and one step's rate isn't a film's etch rate. The functionals' values are def2-TZVPD single points by PySCF 2.15.1, in SMD water unless another continuum is named, on B3LYP-D4's structures, which a learned potential proposed, and with B3LYP-D4's vibrations. Any CCSD(T) is Psi4 1.11's DLPNO, with MP2's correction to the basis limit and ωB97M-V's solvation. The separate reactants are the cluster alone, and the etchant with its waters, each at 1 mol/L but for water, which is pure. Every method's barrier is along the path whose top is the lowest found by ωB97M-V, though it may start from a minimum beside that path, and every method's highest free energy is on that same path, which needn't be the lowest by the other methods. These calculations missed their check against measurements. ωB97M-V's barriers are 13 kJ/mol (17%) off on average for molecules in water, and order 49 of 53 clearly different pairs rightly, but its differences are about as far off as the measured ones are large. Against films' etch rates it's 27 kJ/mol (30%) off for Si, Ge and their compounds, and 44 (54%) too low for metals' oxides. It orders only 24 of 35 clear pairs of films rightly, and wrongly makes nitride faster than silica in dilute HF, and Ge slower than Si in H₂O₂.", "A metal starts with at most four neighbours here, fewer than it has in many solids, and so may react far more easily than its film. Its levels include its uptake of water, which is taken to be fast, so they aren't like for like with a nonmetal's. It can take up only the case's own few waters, which it shares with any second metal, so it may still have too few.", {"for": ["OH⁻", "H₃O⁺ (hydrolysis)"], "about": "Water's own path also runs in such a bath, so a barrier above water's doesn't mean that this etchant slows the step."}, {"for": ["HF with H₃O⁺", "HCl"], "about": "The etchant's parts start together, and the cost of bringing them together from a dilute bath is left out."}], "members": [{"member": "water", "ωB97M-V": 50.9, "PBE0-D3(BJ)": 46.6, "r²SCAN-D4": 39.2, "LC-ωPBE-D3(BJ)": 56.1, "ωB97M-V in C-PCM": 37.5}, {"member": "OH⁻", "ωB97M-V": 3.7, "PBE0-D3(BJ)": 8.3, "r²SCAN-D4": -0.6, "LC-ωPBE-D3(BJ)": 15.9, "ωB97M-V in C-PCM": -18.7}, {"member": "H₃O⁺ (hydrolysis)", "ωB97M-V": 46.7, "PBE0-D3(BJ)": 47.4, "r²SCAN-D4": 43.2, "LC-ωPBE-D3(BJ)": 55.6, "ωB97M-V in C-PCM": 32.5}, {"member": "HF", "ωB97M-V": 31.9, "PBE0-D3(BJ)": 44.5, "r²SCAN-D4": 29.7, "LC-ωPBE-D3(BJ)": 47.7, "ωB97M-V in C-PCM": 24.1}, {"member": "F⁻", "ωB97M-V": 43.3, "PBE0-D3(BJ)": 44.9, "r²SCAN-D4": 34.7, "LC-ωPBE-D3(BJ)": 56.4, "ωB97M-V in C-PCM": 18.0}, {"member": "HF₂⁻", "ωB97M-V": 38.4, "r²SCAN-D4": 25.5, "LC-ωPBE-D3(BJ)": 57.2, "ωB97M-V in C-PCM": 21.7}, {"member": "HF with H₃O⁺", "ωB97M-V": 15.3, "PBE0-D3(BJ)": 28.6, "r²SCAN-D4": 15.3, "LC-ωPBE-D3(BJ)": 31.7, "ωB97M-V in C-PCM": 20.3}, {"member": "HCl", "ωB97M-V": 10.6, "PBE0-D3(BJ)": 12.0, "r²SCAN-D4": 10.8, "LC-ωPBE-D3(BJ)": 18.0, "ωB97M-V in C-PCM": -11.3}, {"member": "H₂O₂, keeping its O–O bond", "ωB97M-V": 62.7, "PBE0-D3(BJ)": 70.4, "r²SCAN-D4": 51.7, "LC-ωPBE-D3(BJ)": 77.0, "ωB97M-V in C-PCM": 53.8}]}, {"quantity": "the free energy of the whole reaction with the neutral reagent, between separate molecules with no explicit water at 25 °C, in kJ/mol", "methods_and_checks": ["Each cluster is a free molecule, whose name gives the bond that breaks after a dash, or as atoms 1 and 2 of its SMILES, and one step's rate isn't a film's etch rate. The functionals' values are def2-TZVPD single points by PySCF 2.15.1, in SMD water unless another continuum is named, on B3LYP-D4's structures, which a learned potential proposed, and with B3LYP-D4's vibrations. Any CCSD(T) is Psi4 1.11's DLPNO, with MP2's correction to the basis limit and ωB97M-V's solvation. The separate reactants are the cluster alone, and the etchant with its waters, each at 1 mol/L but for water, which is pure.", "Against eight measured equilibria, ωB97M-V's net reactions are 28 kJ/mol (109%) too favourable for the four in which HF replaces a borate's OH, and 6 (47%) off on average for the rest.", {"for": ["HF"], "about": "Against the NBS tables (Wagman et al., J. Phys. Chem. Ref. Data 11, Suppl. 2, 1982), ωB97M-V in SMD hydrates a lone HF 14 kJ/mol (43%) too weakly, and a water 4 kJ/mol (16%) too strongly, which by itself makes the side with HF too high."}], "members": [{"member": "water", "note": "The form of [OH][Ga]([OH])(<-[OH2])[NH][Ga]([OH])(<-[OH2])[F] that is used has NH₂(Ga)(Ga) and OH(Ga) in place of the named form's NH(Ga)(Ga) and OH₂(Ga), since none was found that is clearly lower by ωB97M-V. The form of [NH2][Ga]([OH])([OH])<-[OH2] that is used has NH₃(Ga) and OH(Ga) in place of the named form's NH₂(Ga) and OH₂(Ga), since none was found that is clearly lower by ωB97M-V.", "ωB97M-V": -4.9, "PBE0-D3(BJ)": 1.9, "r²SCAN-D4": -1.8, "LC-ωPBE-D3(BJ)": -1.0, "CCSD(T)": -6.9, "ωB97M-V in C-PCM": 0.2}, {"member": "HF", "note": "The form of [OH][Ga]([OH])(<-[OH2])[NH][Ga]([OH])(<-[OH2])[F] that is used has NH₂(Ga)(Ga) and OH(Ga) in place of the named form's NH(Ga)(Ga) and OH₂(Ga), since none was found that is clearly lower by ωB97M-V. The form of [NH2][Ga]([OH])([OH])<-[OH2] that is used has NH₃(Ga) and OH(Ga) in place of the named form's NH₂(Ga) and OH₂(Ga), since none was found that is clearly lower by ωB97M-V.", "ωB97M-V": -39.4, "PBE0-D3(BJ)": -31.8, "r²SCAN-D4": -38.1, "LC-ωPBE-D3(BJ)": -36.3, "CCSD(T)": -38.4, "ωB97M-V in C-PCM": -31.4}, {"member": "HCl", "note": "The form of [OH][Ga]([OH])(<-[OH2])[NH][Ga]([OH])(<-[OH2])[F] that is used has NH₂(Ga)(Ga) and OH(Ga) in place of the named form's NH(Ga)(Ga) and OH₂(Ga), since none was found that is clearly lower by ωB97M-V. The form of [NH2][Ga]([OH])([OH])<-[OH2] that is used has NH₃(Ga) and OH(Ga) in place of the named form's NH₂(Ga) and OH₂(Ga), since none was found that is clearly lower by ωB97M-V.", "ωB97M-V": -65.8, "PBE0-D3(BJ)": -62.8, "r²SCAN-D4": -63.0, "LC-ωPBE-D3(BJ)": -60.7, "CCSD(T)": -66.2, "ωB97M-V in C-PCM": -57.4}, {"member": "H₂O₂, keeping its O–O bond", "note": "The form of [OH][Ga]([OH])(<-[OH2])[NH][Ga]([OH])(<-[OH2])[F] that is used has NH₂(Ga)(Ga) and OH(Ga) in place of the named form's NH(Ga)(Ga) and OH₂(Ga), since none was found that is clearly lower by ωB97M-V. The form of [NH2][Ga]([OH])([OH])<-[OH2] that is used has NH₃(Ga) and OH(Ga) in place of the named form's NH₂(Ga) and OH₂(Ga), since none was found that is clearly lower by ωB97M-V.", "ωB97M-V": 9.2, "PBE0-D3(BJ)": 17.0, "r²SCAN-D4": 9.6, "LC-ωPBE-D3(BJ)": 14.9, "CCSD(T)": 6.3, "ωB97M-V in C-PCM": 14.8}], "agreement": {"margin": 4.0, "all methods": {"on_each_member's_sign": {"agree": 3, "disagree": 0, "too_close_to_tell": 1}, "on_each_pair's_order": {"agree": 6, "disagree": 0}}, "PBE0-D3(BJ) against ωB97M-V": {"on_each_member's_sign": {"agree": 3, "disagree": 0, "too_close_to_tell": 1}, "on_each_pair's_order": {"agree": 6, "disagree": 0}, "mean_difference": 6.3, "mean_absolute_difference_as_percent_of_the_mean_size": 21.1, "mean_absolute_difference_in_changes_between_members_as_percent_of_their_mean_size": 5.9}, "r²SCAN-D4 against ωB97M-V": {"on_each_member's_sign": {"agree": 3, "disagree": 0, "too_close_to_tell": 1}, "on_each_pair's_order": {"agree": 6, "disagree": 0}, "mean_difference": 1.9, "mean_absolute_difference_as_percent_of_the_mean_size": 6.4, "mean_absolute_difference_in_changes_between_members_as_percent_of_their_mean_size": 3.7}, "LC-ωPBE-D3(BJ) against ωB97M-V": {"on_each_member's_sign": {"agree": 3, "disagree": 0, "too_close_to_tell": 1}, "on_each_pair's_order": {"agree": 6, "disagree": 0}, "mean_difference": 4.45, "mean_absolute_difference_as_percent_of_the_mean_size": 14.9, "mean_absolute_difference_in_changes_between_members_as_percent_of_their_mean_size": 3.5}, "CCSD(T) against ωB97M-V": {"on_each_member's_sign": {"agree": 4, "disagree": 0}, "on_each_pair's_order": {"agree": 6, "disagree": 0}, "mean_difference": -1.08, "mean_absolute_difference_as_percent_of_the_mean_size": 5.3, "mean_absolute_difference_in_changes_between_members_as_percent_of_their_mean_size": 5.1}, "ωB97M-V in C-PCM against ωB97M-V": {"on_each_member's_sign": {"agree": 3, "disagree": 0, "too_close_to_tell": 1}, "on_each_pair's_order": {"agree": 6, "disagree": 0}, "mean_difference": 6.78, "mean_absolute_difference_as_percent_of_the_mean_size": 22.7, "mean_absolute_difference_in_changes_between_members_as_percent_of_their_mean_size": 4.7}}}]}